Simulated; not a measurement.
{"formula": "Tl2Ba2O5", "space_group": "Pnma", "property": "elastic stiffness", "method": {"name": "r²SCAN, from the stresses under strains of about 1% with the atoms relaxed, at 0 K", "program": "dft", "known_error": "In our tests of r²SCAN on semiconductors and insulators without moments, the bulk modulus was typically 6% from the measured one (167 crystals), and the shear modulus 4%, mostly too high (57)."}, "notes": ["The constants are the independent ones, in Voigt's notation, with x along a and y in the plane of a and b.", "The first three moduli are a polycrystal's, as Hill's means of Reuss's and Voigt's bounds, and they give the sound speeds and the Debye temperature. The hydrostatic bulk modulus is a single crystal's, in the limit of zero pressure. The minimum conductivity is Cahill's estimate of what vibrations alone would carry in the same solid fully disordered, at high temperature, and isn't the crystal's.", "An elastically stable crystal can still have unstable vibrations.", "The values leave out spin–orbit coupling."], "structure": {"cell": {"a": 6.072, "b": 17.265, "c": 6.307}, "sites": [["Tl", "4a", 0, 0, 0], ["Tl", "4c", 0.0249, 0.25, 0.0521], ["Ba", "8d", 0.0056, 0.1108, 0.5161], ["O", "4c", 0.3878, 0.25, 0.1198], ["O", "8d", 0.038, 0.6382, 0.0675], ["O", "8d", 0.2576, 0.5129, 0.729]], "relaxed_in": "r²SCAN", "starting_structure": "a measured one from the Crystallography Open Database"}, "values": {"bulk_modulus_GPa": 79.1, "shear_modulus_GPa": 29.5, "young_modulus_GPa": 78.7, "poisson_ratio": 0.33, "elastically_stable": true, "elastic_constants_GPa": {"C11": 116, "C12": 63.6, "C13": 55.0, "C22": 125, "C23": 65.4, "C33": 107, "C44": 30.2, "C55": 32.7, "C66": 30.7}, "density_g_per_cm3": 7.67, "hydrostatic_bulk_modulus_GPa": 78.7, "bulk_modulus_bounds_GPa": [78.7, 79.5], "shear_modulus_bounds_GPa": [29.3, 29.6], "universal_anisotropy_index": 0.06, "bulk_over_shear_modulus": 2.68, "young_moduli_along_x_y_z_GPa": [76.8, 74.7, 67.1], "linear_compressibilities_along_x_y_z_per_TPa": [4.55, 2.97, 5.19], "longitudinal_sound_speed_km_per_s": 3.93, "transverse_sound_speed_km_per_s": 1.96, "mean_sound_speed_km_per_s": 2.2, "debye_temperature_K": 248, "minimum_lattice_thermal_conductivity_W_per_m_K": 0.63}, "ground_state": {"method": "r²SCAN", "program": "dft", "energy_above_hull_meV_per_atom": 0, "magnetic_order": "none"}, "notes_on_the_results": {"notes": ["The remaining notes are on the crystal's structure and ground state.", "At its size, the gap in r²SCAN is typically 20 to 40% too narrow, by our tests, and can be under half the real one."]}, "run_times": {"this_property": ["r²SCAN relaxation in a fixed cell for the elastic constants, 7 runs (36 atoms, 100 k-points): from 53 s (5 steps) to 80 s (6 steps) on 16 vCPUs (AMD EPYC), summing to 7.5 min.", "r²SCAN single point for the elastic constants (36 atoms, 100 k-points): 21 s on 16 vCPUs (Intel Xeon).", "Together these used 2.1 vCPU-hours."]}}